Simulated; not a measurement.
{"formula": "Zr2TaMo", "space_group": "P4mm", "property": "Bader charges", "method": {"name": "r²SCAN, with Bader's analysis of the density", "program": "our DFT code", "known_error": "In our tests on over 100 crystals, our DFT code's and VASP's mean charges of an element differed by 0.01 e in the median, and by about 0.3 e at most, in perchlorates, where our DFT code's match a calculation with all the electrons."}, "notes": ["Sites are numbered by element in the order of the structure's list, and are given only where an element's atoms differ by 0.05 e or more.", "A Bader charge is not an oxidation state: in a salt it's usually smaller, and in an alloy it also counts how the atoms share the space.", "Our own script averages the atoms' charges, and gives any maximum of the density on a bond between two like atoms of a non-metal or metalloid to those atoms.", "Electrons between the atoms, as in an electride, count as an atom's unless the density has a maximum there.", "The values leave out spin–orbit coupling."], "structure": {"cell": {"a": 3.297, "c": 7.27}, "sites": [["Zr", "1a", 0, 0, 0], ["Zr", "1b", 0.5, 0.5, 0.2973], ["Ta", "1a", 0, 0, 0.5659], ["Mo", "1b", 0.5, 0.5, 0.7623]], "relaxed_in": "r²SCAN", "starting_structure": "a calculated one from the Alexandria database"}, "values": {"mean_charges_e": {"Zr": 0.57, "Ta": -0.16, "Mo": -0.99}, "charges_of_unlike_sites_e": {"Zr1": 0.69, "Zr2": 0.46}, "mean_basin_volumes_Å3": {"Zr": 19.0, "Ta": 20.2, "Mo": 20.9}}, "ground_state": {"method": "r²SCAN", "program": "our DFT code", "energy_above_hull_meV_per_atom": 108, "magnetic_order": "none"}, "run_times": {"this_property": ["Our DFT code, r²SCAN single point with Bader charges (4 atoms, 2,700 k-points): 33 s on 4 vCPUs (AMD EPYC)."]}}